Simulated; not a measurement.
{"film": "amorphous Ga₂O₃", "defect": "one added H", "method": "Plane-wave PAW DFT in VASP 6.6.1, with the potentials In_d, Ga_d_GW, Zn, O and H, at 450 eV, in a periodic amorphous cell of about 72 metal atoms, made self-consistent at the one k-point (¼, ¼, ¼). Each run begins with a rough one in PBEsol, which in a charged cell gives a BRMIX warning, as it starts from neutral atoms. Every run is a single point at a structure that r²SCAN relaxed in our DFT code, in a cell that a learned potential had quenched. A defect's structure is a minimum from a search about one site. It needn't be the lowest there, nor its charge the stable one. The cell has one defect for about 100 O, and a uniform background cancels any charge. Its O are matched to the perfect film's by the least movement, which also names any vacant site, and a distance from the defect is from the nearest of that site and its H. r²SCAN and LAK are meta-GGAs, and HSE06 is a screened hybrid. A shift is a core electron's binding energy, as XPS sees it, less its element's mean in the perfect cell. An initial-state shift has no hole, and is that of the depth of r²SCAN's 1s level, for the metals too. A shift with the hole comes from the cost in total energy of taking an electron from one atom's O 1s, In 3d, Ga 2p or Zn 2p shell and out of the cell, while the valence electrons relax, without spin, and the atoms and the other core electrons are held. That cost less the 1s level's depth is set against its mean over eight O, or two atoms of that metal, drawn at random from the perfect cell, and the difference is added to the initial-state shift. A defect's cell is aligned with the perfect one on the levels of the half of the atoms that lie furthest from the defect. The atoms described are any hydroxyl's O, the nearest metal to any H on metal and, where electrons are trapped, the nearby metal or pair of metals whose spheres gain most s electrons in r²SCAN. Beside an H, those must also match the metals that hold the electrons in our DFT code. If that leaves no O or no metal, the most changed one is added, which is that within 4 Å whose 1s level the defect moves most, up or down. In, Ga and Zn count as bonded to O within 2.65, 2.35 and 2.5 Å, and to H within 2.45, 2.2 and 2.25, and H to O within 1.3.", "film's_making": "The film is modelled by 8 cubic, periodic and stoichiometric cells of 180 atoms, with no surface and no hydrogen of their own. A learned potential cooled each from a melt, at 10 K/ps from 1,900 to 700 K, at no pressure. r²SCAN relaxed the cells to zero pressure, though a cube keeps a shear stress of about 1 GPa, and aged them: it put a vacancy (neutral, and +2) or a proton at each O, or a hydride beside each metal atom, relaxed, undid that and relaxed again, and kept any form that was over 0.04 eV lower with no O–O or metal–metal bond. A wider search can still find lower ones. A sputtered or ALD film isn't made so, and its structure may differ.", "known_errors": "An initial-state shift can have the wrong sign beside a defect: in our first 450 or so defects, r²SCAN's hole added 0.4 to 1.0 eV at a hydroxyl, and took 0.3 to 1.0 eV from a metal with trapped electrons, 0.2 ± 0.1 from a hydride's metal and 0.1 ± 0.2 from an O beside a vacancy. Beside a charged defect that was alone, with no free carriers, the shifts would be roughly 0.2 eV higher for each positive charge and lower for each negative one, which can be 100% of them, and that isn't added. The few drawn atoms leave the zero of the shifts with a hole unsure by about 0.04 eV, or 8% of a shift of 0.5 eV. In five defects' cells, a cutoff of 600 eV or four k-points moved r²SCAN's shifts by at most 0.01 eV, or 2% of their mean size. Between gases, such shifts were within about 5% of those of PySCF with all electrons, though each metal had only two or three gases. No larger cell was tried, and no second code has repeated a film.", "lab_check": "Against hydroxyls' measured O 1s shifts in eight crystalline hydroxides and oxyhydroxides, r²SCAN's were 14% (0.16 eV) off on average, mostly too small, which passes our bar of 25%. LAK's and HSE06's were 12% off. In amorphous InGaZnO₄, ZnGa₂O₄ and ZnAl₂O₄, seven separations of O 1s from a metal's line, less the same in that metal's own oxide, were 92% (0.23 eV) off in r²SCAN, which misses that bar, though the sources themselves scatter by 0.1 to 0.3 eV. The shifts of metal–metal bonds in GaSe and InSe had the right sign and were 33% too small, but are too few for a test. No shift at a vacancy or a hydride was checked.", "series": "XPS shifts: added H atoms in amorphous Ga₂O₃", "cell": {"name": "cell 8, site 129", "atoms_with_no_defect": "Ga72 O108", "side_Å": 12.96, "film's_density_g/cm³": 5.26}, "charge": "−1", "hydrogen_is": "a hydroxyl", "atoms_within_4_Å_of_the_defect_or_described_below,_by_their_numbers_in_this_cell,_xyz_in_Å": "H 180: 0.00 0.00 0.00; O 135: -0.35 -0.95 -0.11; O 138: 0.67 1.45 0.02; Ga 32: -1.92 -0.83 -1.15; Ga 63: 2.30 0.69 0.30; O 110: 1.78 -0.36 1.72; Ga 56: -0.07 -2.21 1.26; O 104: -2.70 0.69 -0.18; Ga 18: 0.43 0.33 2.92; O 151: -0.65 -1.31 2.72; O 139: 2.80 0.18 -1.41; O 176: -0.92 1.59 2.56; Ga 31: 0.78 2.92 -1.01; Ga 3: -2.33 1.84 1.36; O 129: -1.98 0.08 -2.79; O 79: -1.24 -2.30 -2.37; O 91: 1.78 -2.85 -1.09; O 153: -1.48 3.28 0.24; O 128: 0.89 0.73 -3.49; O 112: -0.55 2.88 -2.36; Ga 38: -0.81 1.36 -3.42; Ga 21: 2.74 -1.49 -2.20; O 126: -3.17 -2.08 -0.53; O 156: 1.43 -3.23 1.69; Ga 50: 0.38 -3.14 -2.37; O 95: -1.14 -3.70 0.83", "about_this_form": ["A wider search in r²SCAN has since found a lower form at this site and charge.", "Its H is bonded as at charge +1, and metals nearby trap the two further electrons. Except in Ga-rich films with no In, such forms nearly always lie over their site's form at +1 in HSE06, even with the Fermi level at the conduction edge."], "atoms": [{"line": "O 1s of atom 135", "is": "a hydroxyl's O", "neighbours_(and_how_many_O_each_metal_has)": "Ga at 1.88 Å (4 O), Ga at 1.88 Å (5 O); H at 1.015 Å", "from_the_defect_Å": 1.01, "in_the_perfect_film": "Ga at 1.84 Å (4 O), Ga at 1.85 Å (5 O), Ga at 2.17 Å (5 O)", "moved_from_there_Å": 0.37, "initial-state_shift_in_r²SCAN_eV": 0.94, "of_which_the_change_from_the_perfect_film_eV": 1.1, "shift_with_the_hole_eV": {"r²SCAN": 1.47, "LAK": 1.58, "HSE06": 1.5}}, {"line": "Ga 2p of atom 3", "is": "a metal with a share of the trapped electrons", "neighbours": "O at 1.88, 1.96 and 2.01 Å; nearest metal Ga at 2.50 Å", "from_the_defect_Å": 3.27, "in_the_perfect_film": "O at 1.83, 1.88, 1.91, 2.03 and 2.17 Å; nearest metal Ga at 2.93 Å", "moved_from_there_Å": 1.51, "s_electrons_gained_in_r²SCAN": 0.19, "initial-state_shift_in_r²SCAN_eV": -0.22, "of_which_the_change_from_the_perfect_film_eV": -0.38, "shift_with_the_hole_eV": {"r²SCAN": -0.71, "LAK": -0.73, "HSE06": -0.75}}], "other_atoms_within_4_Å": {"columns": "the atom (and its neighbours), its distance from the defect in Å, its initial-state shift in r²SCAN, and the change in that from the perfect film, in eV", "rows": ["O 138 (Ga2, was Ga3) 1.60 -0.57 -0.75", "Ga 32 (5 O) 2.38 0.06 0.27", "Ga 63 (4 O) 2.42 -0.32 -0.20", "O 110 (Ga3) 2.50 0.53 0.06", "Ga 56 (4 O) 2.54 0.38 0.33", "O 104 (Ga3) 2.80 0.07 -0.07", "Ga 18 (5 O) 2.97 0.19 0.15", "O 151 (Ga3) 3.09 -0.15 0.26", "O 139 (Ga3) 3.14 -0.04 0.04", "O 176 (Ga3) 3.15 -0.36 -0.05", "Ga 31 (4 O) 3.19 -0.16 -0.23", "O 129 (Ga3) 3.42 -0.09 0.10", "O 79 (Ga3) 3.53 -0.32 -0.05", "O 91 (Ga3) 3.53 0.49 0.04", "O 153 (Ga3) 3.61 0.30 -0.20", "O 128 (Ga3) 3.68 -0.53 0.08", "O 112 (Ga3) 3.77 0.49 -0.16", "Ga 38 (4 O) 3.77 -0.07 -0.06", "Ga 21 (5 O) 3.82 0.10 0.12", "O 126 (Ga3) 3.83 0.41 0.18", "O 156 (Ga3) 3.91 0.21 0.06", "Ga 50 (4 O) 3.95 0.00 0.06", "O 95 (Ga3) 3.96 0.65 0.05"]}, "initial-state_shifts_in_r²SCAN_of_the_cell's_107_O_other_than_a_hydroxyl's": {"mean_change_from_the_perfect_film_of_the_15_within_4_Å_eV": -0.03, "greatest_eV": {"here": 0.79, "at_the_same_sites_in_the_perfect_film": 0.71}, "number_over_+0.8_eV": {"here": 0, "at_the_same_sites_in_the_perfect_film": 0}}, "rough_addition_to_the_shifts_beside_the_defect_if_it_were_alone,_with_no_background_or_free_carriers,_as_a_point_charge_in_the_film's_calculated_static_permittivity_eV": -0.24, "mean_seconds_for_one_hole_on_16_vCPUs,_with_the_last_two_starting_from_r²SCAN's_orbitals": {"the start in PBEsol": 256, "r²SCAN": 348, "LAK": 362, "HSE06": 2528}, "run_times": ["r²SCAN ground state, with core levels and field gradients, in VASP, 2 runs (180 to 181 atoms): 569 to 736 s each on 16 vCPUs (AMD EPYC, Intel Xeon).", "single points with a core hole in r²SCAN, then LAK, then HSE06, in VASP, 2 runs (181 atoms): 3,324 to 3,669 s each on 16 vCPUs (AMD EPYC, Intel Xeon).", "LAK ground state, with core levels and field gradients, in VASP (181 atoms): 880 s on 16 vCPUs (AMD EPYC).", "HSE06 ground state, with core levels and field gradients, in VASP (181 atoms): 3,031 s on 16 vCPUs (AMD EPYC)."]}